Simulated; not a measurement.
{"formula": "YIr2Zn4", "space_group": "P4_2/mnm", "property": "relaxed structure and formation energy", "method": {"name": "r²SCAN", "program": "our DFT code", "known_error": "On alloys and other crystals with few anions or none in our tests, it missed measured formation enthalpies by 0.05 eV per atom and volumes by 1.5% on average. Its competing phases and elements may have used any of our builds. Put on one zero, their energies agreed within 0.13 meV per atom in nine of ten, but about one magnetic run in fifty ended in another state."}, "notes": ["A learned potential took the relaxation's first steps, and DFT finished it. No distortion of lower symmetry was looked for, except any that an order of spins or orbitals brings, so the crystal may be unstable against one.", "The values with spin–orbit coupling rest on a further run, with no atom moved. All the others leave it out. In our tests on six compounds, our DFT code and VASP differed by 0.01 eV per atom on average in the coupling's effect on the formation energy.", "The hull is built from a list of measured and predicted phases of these elements, in the same method. Most of those were relaxed by a learned potential and then loosely by DFT, which in a few left the potential's cell as it was.", "In our tests the cohesive energies of 22 transition metals missed by 0.4 eV per atom on average, and a compound carries its elements' errors in proportion.", "The states at the Fermi level are averaged over about 0.1 eV.", "The formation energy is relative to hcp Y (ferromagnetic in r²SCAN, unlike the real metal; the moments lower that metal by about 40 meV per Y atom), fcc Ir and hcp Zn.", "Our list of phases has no other structure of this formula, so none was compared."], "structure": {"cell": {"a": 7.505, "c": 4.088}, "sites": [["Y", "2a", 0, 0, 0], ["Ir", "4f", 0.2883, 0.2883, 0], ["Zn", "8i", 0.147, 0.5968, 0]], "relaxed_in": "r²SCAN", "before_relaxation": {"source": "a calculated one from the Alexandria database", "space_group": "P4_2/mnm", "cell": {"a": 7.619, "c": 4.118}, "sites": [["Y", "2a", 0, 0, 0], ["Ir", "4f", 0.2867, 0.2867, 0], ["Zn", "8i", 0.1514, 0.5943, 0]]}}, "values": {"formation_energy_eV_per_atom": -0.447, "energy_above_hull_meV_per_atom": 66, "cohesive_energy_eV_per_atom": 3.91, "band_gap_eV": 0.0, "states_at_fermi_level_per_eV_per_atom": 0.44, "unenhanced_sommerfeld_coefficient_mJ_per_K2_per_mol_of_atoms": 1.03, "density_g_per_cm3": 10.6, "volume_Å3_per_atom": 16.45, "magnetic_order": "none", "formation_energy_with_spin_orbit_eV_per_atom": -0.43, "band_gap_with_spin_orbit_eV": 0.0, "states_at_fermi_level_with_spin_orbit_per_eV_per_atom": 0.42, "dimensions_of_bonding": 3, "is_polar": false, "nearest_neighbours_Å": {"Ir–Zn": 2.55, "Y–Ir": 3.04}, "neighbours": {"Y": "6 Ir (4 at 3.04 and 2 at 3.06 Å) and 12 Zn (4 at 3.22 and 8 at 3.42 Å)", "Ir": "6 Zn at 2.55 Å and 3 Y (2 at 3.04 and 1 at 3.06 Å)", "Zn": "3 Ir at 2.55 Å, 6 Zn (1 at 2.64, 1 at 2.72 and 4 at 2.77 Å) and 3 Y (1 at 3.22 and 2 at 3.42 Å) [1 more Ir at 3.38 Å]"}, "lowest_mixture_of_other_formulas": [{"formula": "YIr2Zn3", "space_group": "P6/mmm", "share_of_atoms": 0.593, "formation_energy_eV_per_atom": -0.575, "structure_is_by_analogy": true}, {"formula": "YIrZn4", "space_group": "F-43m", "share_of_atoms": 0.264, "formation_energy_eV_per_atom": -0.487, "structure_is_from": "Alexandria"}, {"formula": "Ir4Zn9", "space_group": "I4/mmm", "share_of_atoms": 0.143, "formation_energy_eV_per_atom": -0.305, "structure_is_from": "our own calculations"}], "energy_above_that_mixture_meV_per_atom": 66}, "notes_on_the_results": {"notes": ["No lower state came from starting with parallel spins."]}, "run_times": {"relaxation_and_ground_state": ["The learned potential PET-MAD, first guess at the structure, which DFT may not use (14 atoms): 12 s on 4 vCPUs (AMD EPYC).", "Our DFT code, r²SCAN single point, 5 runs (14 atoms): from 23 s (160 k-points, light settings) to 47 s (384 k-points) on 4 vCPUs (Intel Xeon), summing to 2.7 min.", "Our DFT code, r²SCAN relaxation (14 atoms, 160 k-points, 5 steps): 12 s on 16 vCPUs (Intel Xeon).", "Our DFT code, r²SCAN single point with band energies (14 atoms, 192 k-points, bands at 118 k-points): 13 s on 16 vCPUs (Intel Xeon).", "Our DFT code, r²SCAN single point with density of states (14 atoms, 108 k-points, 864-point k-mesh for the density of states): 12 s on 16 vCPUs (Intel Xeon).", "Our DFT code, r²SCAN+SOC single point with density of states (14 atoms, 108 k-points, 864-point k-mesh for the density of states): 40 s on 16 vCPUs (Intel Xeon).", "Together these used 32 vCPU-minutes."]}}